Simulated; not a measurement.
{"formula": "Cs5RbZnFeO5", "space_group": "Cm", "property": "refractive index and optical absorption", "method": {"name": "r²SCAN+U by independent particles, moved to HSE06's gap, without excitons, local fields, phonons or spin–orbit coupling", "program": "dft", "known_error": "We have no test on magnets, and in our tests on 54 other crystals with direct gaps over 1.2 eV, it missed the refractive index measured below the gap by 3% on average."}, "notes": ["In a magnet one shift for all transitions is crude, and those within an ion's own shell, which colour many such crystals, are missing.", "The onsets share the error of HSE06's gap. In our tests on 44 magnetic insulators of 3d metals, HSE06 missed the measured gap, mostly an edge of absorption, by 0.7 eV on average, and was usually too wide.", "The remaining notes are on the crystal's structure and ground state.", "In our tests on oxides, the gap in r²SCAN with a U missed measured ones by 0.5 eV on average, and was about as often too wide as too narrow.", "r²SCAN+U can choose the wrong magnetic order, or give one to a crystal that really has none."], "caution": "The crystal's structure or ground state is in some doubt; see the notes after the results.", "structure": {"cell": {"a": 7.428, "b": 12.282, "c": 7.277, "beta": 97.98}, "sites": [["Cs", "2a", 0, 0, 0], ["Cs", "4b", 0.126, 0.2554, 0.3305], ["Cs", "4b", 0.1264, 0.2916, 0.8262], ["Rb", "2a", 0.2725, 0, 0.6505], ["Zn", "2a", 0.4272, 0, 0.1685], ["Fe", "2a", 0.8119, 0, 0.5235], ["O", "2a", 0.5615, 0, 0.4153], ["O", "4b", 0.3407, 0.131, 0.0526], ["O", "4b", 0.4336, 0.3709, 0.5993]], "relaxed_in": "r²SCAN+U (U = 2.5 eV on Fe)", "starting_structure": "a calculated one from the Open Quantum Materials Database"}, "values": {"refractive_index_at_long_wavelengths": 1.84, "electronic_permittivity": 3.4, "refractive_index_at_589_nm": 1.91, "refractive_index_at_589_nm_by_polarisation": {"at 24° from a": 1.89, "along b": 1.91, "at 32° from c": 1.94}, "birefringence_at_long_wavelengths": 0.037, "birefringence_at_589_nm": 0.051, "abbe_number": null, "onset_of_direct_absorption_at_1_per_μm_eV": 2.89, "onset_above_band_gap_eV": 0.69, "onset_of_direct_absorption_at_10_per_μm_eV": 3.61, "direct_absorption_at_589_nm_per_μm": 0, "efficiency_of_an_ideal_solar_cell_0.5_μm_thick_by_direct_absorption_percent": 4.7}, "ground_state": {"method": "r²SCAN+U", "program": "dft", "energy_above_hull_meV_per_atom": 18, "magnetic_order": "ferromagnetic", "kind_of_order_is_decided_in_this_method": false}, "notes_on_the_results": {"notes": ["Every transition is moved up by 0.80 eV, which makes the least direct gap 2.64 eV, as in HSE06. The band gap in HSE06 is 2.19 eV, and without a phonon or the flip of a spin nothing is absorbed between the two.", "The transition across r²SCAN+U's least direct gap, at Γ, is weak: its Kane energy 2|p|²/m is 0.25 eV, as a mean over polarisations. The first transition at that point whose mean Kane energy is 1 eV or more lies 2.28 eV higher.", "Some polarisation reaches 1 per μm at 2.75 eV, and at 3.39 eV all of them do, a spread of 0.64 eV. The first polarisation lies along b and the last at 37° from a, 90° apart.", "Up to 10 eV, the mean ε₂, smoothed by 0.1 eV, has peaks of 1.1 at 3.7 eV and 3.0 at 6.4 eV.", "The mean index rises by 0.0638 from 656 to 486 nm, for an Abbe number of 14.3, which doesn't count, since the crystal absorbs at or near those wavelengths.", "Sunlight (AM1.5G) offers 10.7 mA/cm² above the band gap of 2.19 eV, of which a film 500 nm thick on a mirror, with no reflection at its front, absorbs 2.7 by direct transitions. With only the radiative loss of a perfect absorber with that gap, a film's efficiency would be 4.7%.", "The remaining notes are on the crystal's structure and ground state.", "The magnetic order is undecided, since the lowest states are too close to rank with confidence. The spins lie 7.2 Å or more apart and hardly couple, so they would be paramagnetic at all but the lowest temperatures.", "The gap depends on the order: in r²SCAN+U and on the same k-points, another state, with opposed spins and no net moment, has a gap that is 0.13 eV wider."]}, "run_times": {"this_property": ["HSE06 single point with band energies, 2 runs (13 atoms, 3×3×3 k-mesh, bands at 6 k-points, spin-polarised): 30 to 69 s each on 16 vCPUs.", "PBEsol+U single point, 2 runs (13 atoms, 8 k-points, spin-polarised): 16 to 17 s each on 4 vCPUs (Intel Xeon).", "PBEsol+U search for the lowest filling of the orbitals (13 atoms, 8 k-points, spin-polarised, light settings): 15 s on 4 vCPUs (Intel Xeon).", "r²SCAN+U single point with independent-particle optics (13 atoms, 150 k-points, 75-point k-mesh for the optics, 123 bands, k·p interpolation between the k-points, spin-polarised): 2.0 min on 16 vCPUs (Intel Xeon).", "r²SCAN+U single point with independent-particle optics (13 atoms, 150 k-points, 1 k-point for the optics, 29 empty bands, spin-polarised): 90 s on 16 vCPUs (Intel Xeon).", "Together these used 85 vCPU-minutes."]}}